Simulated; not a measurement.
{"formula": "RbLiPuS3", "space_group": "P2_1/m", "property": "magnetic ground state among collinear orders", "method": {"name": "r²SCAN+rVV10", "program": "dft", "known_error": "On compounds of Ce, Yb and the actinides in our tests, it told rightly whether a magnet has a net moment or is an antiferromagnet in 29 of 41, and gave moments to 30 of 43 that have no magnetic order."}, "notes": ["The moments are spins alone, and a site's is that within a sphere whose radius is about 0.4 of its atom's shortest bond.", "A label such as S1 counts that element's sites, in the structure's order.", "The values with spin–orbit coupling rest on a further run, with no atom moved and the spins started along c. All the others leave it out. A small change in an actinide's spin doesn't show that the coupling matters little.", "A partly filled 5f shell has several states in r²SCAN, and a calculation can end in one that is up to 0.1 eV per atom above the lowest, with another gap and another ranking of the magnetic orders.", "The moments on plutonium are the spins alone, without the orbital moment, which opposes the spin and is usually as large or larger. The real moments on plutonium, and their order, may be quite different, or they may vanish.", "r²SCAN puts the filled 5f levels of plutonium too high and the empty ones too low, so the real gap may be much wider than r²SCAN's."], "caution": "Some of these results are doubtful; see the notes after them.", "structure": {"cell": {"a": 8.735, "b": 4.108, "c": 9.198, "beta": 107.5}, "sites": [["Rb", "2e", 0.2122, 0.25, 0.2578], ["Li", "2e", 0.0789, 0.25, 0.5952], ["Pu", "2e", 0.6802, 0.25, 0.1538], ["S", "2e", 0.1288, 0.25, 0.8674], ["S", "2e", 0.5288, 0.25, 0.8461], ["S", "2e", 0.7979, 0.25, 0.4497]], "relaxed_in": "r²SCAN+rVV10", "starting_structure": "a calculated one from the Alexandria database"}, "values": {"magnetic_order": "ferromagnetic", "kind_of_order_is_decided_in_this_method": false, "net_moment_μB_per_formula_unit": 4.0, "magnetisation_T": 0.3, "site_moments_μB": {"Pu": 3.99, "S1": -0.08, "S2": -0.11, "S3": -0.08}, "with_spin_orbit": {"sizes_of_spin_moments_μB": {"Pu": 3.79}, "net_spin_moment_μB_per_formula_unit": 3.87}, "without_it_on_the_same_k_points": {"sizes_of_spin_moments_μB": {"Pu": 3.99}, "net_spin_moment_μB_per_formula_unit": 4.0}, "list_of_orders": [{"order": "spins opposed in none of the Pu–Pu pairs at 4.10 Å, all at 7.28 Å and none at 7.39 Å", "energy_meV_per_magnetic_atom": 0.0}, {"order": "parallel spins", "energy_meV_per_magnetic_atom": 0}, {"order": "spins opposed in none of the Pu–Pu pairs at 4.10 Å, all at 7.28 Å and all at 7.39 Å", "energy_meV_per_magnetic_atom": 0.9}, {"order": "spins opposed in none of the Pu–Pu pairs at 4.10 Å, none at 7.28 Å and all at 7.39 Å", "energy_meV_per_magnetic_atom": 1.0}]}, "ground_state": {"method": "r²SCAN+rVV10", "program": "dft", "energy_above_hull_meV_per_atom": 29}, "notes_on_the_results": {"notes": ["A run with spin–orbit coupling can settle in several states, so it was started both afresh and from the saved density of a run without the coupling. The start from the density gives the values with the coupling, since it ended 25 meV per Pu atom below the fresh start, which had a gap of 0.57 eV. These starts can't rule out a still lower state. Each run that read the density was on the DFT code, and its time includes a repeat of the run that saved it.", "By their coarse meshes of k-points, the list's energies can be several meV off.", "The crystal lies 29 meV per atom above another structure of this formula, one from OQMD in space group Cmcm.", "The magnetic order is undecided, since the lowest states are too close to rank with confidence. One of them has opposed spins and no net moment, and the values are for another.", "This is the lowest state found from ten collinear starts. The list's distances and energies, per Pu, are from rougher runs with fewer k-points, on the structure relaxed from parallel spins. With the full k-points, and relaxed only where that promised a gain, the best other state lies within 0.1 meV per Pu of it. The list leaves out further states, from +6.6 up."]}}